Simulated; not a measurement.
{"formula": "Ti3Nb3Sb2", "space_group": "R32", "property": "plasma frequency and Fermi velocity", "method": {"name": "r²SCAN", "program": "The DFT code and BoltzTraP2 26.3.1", "known_error": "In our tests on 28 metals, its plasma frequencies missed the measured ones by 13% in the median and were mostly too high, most of all in the magnets Fe and FeSn, at 1.7 and 2.6 times the measured."}, "notes": ["BoltzTraP2 interpolated the bands from 396 irreducible k-points. The sums over the Fermi surface are at 300 K, without spin–orbit coupling. The plasma frequency is Drude's, unscreened. All electrons are taken to have one mean free path λ, which isn't calculated. Correlations that make electrons heavier are left out."], "values": {"plasma_frequency_eV": 3.22, "rms_fermi_velocity_1e5_m_per_s": 2.51, "resistivity_times_mean_free_path_1e-16_ohm_m2": 12.7, "lowest_plasma_frequency_eV": 3.16, "highest_plasma_frequency_eV": 3.34, "resistivity_times_mean_free_path_along_best_axis_1e-16_ohm_m2": 11.5, "resistivity_times_mean_free_path_along_worst_axis_1e-16_ohm_m2": 13.4}, "structure": {"cell": {"a": 7.434, "c": 9.021}, "sites": [["Ti", "9d", 0.7401, 0, 0], ["Nb", "9e", 0.2463, 0, 0.5], ["Sb", "6c", 0, 0, 0.2431]], "relaxed_in": "r²SCAN", "starting_structure": "a calculated one from the Open Quantum Materials Database"}, "ground_state": {"method": "r²SCAN", "program": "dft", "energy_above_hull_meV_per_atom": 5, "magnetic_order": "none"}, "notes_on_the_results": {"notes": ["The plasma frequency is 3.16 eV in the ab plane and 3.34 along c, with a root mean square of 3.22. On their own k-mesh, these sums have 1.13 states per eV and atom at the Fermi level.", "The resistivity times λ is 13.4 × 10⁻¹⁶ Ω m² in the ab plane and 11.5 along c, with a harmonic mean of 12.7."]}, "run_times": {"this_property": ["r²SCAN single point with band energies (8 atoms, 500 k-points, bands at 58 k-points): 20 s on 4 vCPUs (AMD EPYC).", "r²SCAN single point with band energies, 4 runs (8 atoms, 500 k-points): from 11 s (bands at 170 k-points) to 19 s (bands at 320 k-points) on 16 vCPUs (AMD EPYC), summing to 63 s.", "BoltzTraP2, band interpolation and Boltzmann transport, 3 runs (8 atoms): from 5 s (9 bands, 170 irreducible k-points) to 6 s (8 bands, 58 irreducible k-points) on 4 vCPUs (AMD EPYC), summing to 16 s.", "Together these used 19 vCPU-minutes."]}}